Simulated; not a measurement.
{"formula": "Zn3WN4", "space_group": "Pmn2_1", "property": "point defect", "of": {"defect": "W on Zn's site", "site": ["Zn", "4b", 0.2487, 0.3324, 0.4993]}, "method": {"name": "r²SCAN supercell at one k-point, searched from several starting structures in PBEsol, relaxed in VASP, given its energies by single points in our DFT code, corrected for its size, and set against HSE06's band edges", "program": "VASP 6.6.1 for the supercells' structures, with our DFT code for their energies, our DFT code for the band edges and the permittivity, our DFT code for the search for higher spins, and pydefect 0.10.1 for the correction", "known_error": "This sort of defect wasn't checked systematically, but donors' levels deeper than 0.1 eV were 0.4 eV from measured ones on average, and anion vacancies' 0.6 eV; formation energies were 0.5 eV off for Schottky and Frenkel pairs, nearly all in halides, and a like calculation of neutral oxygen vacancies was 0.8 eV off. All those tests but the oxygen vacancies' had VASP's energies for the supercells, and not our DFT code's. For those energies the cells weren't relaxed again in our DFT code, which would usually change the energies only slightly. A capture's relaxation and emission peak are more sensitive to that."}, "notes": ["Where W has a partly filled d or f shell, its levels are less sure, since r²SCAN misplaces such a shell.", "The remaining notes are on the crystal's structure and ground state.", "The gap in r²SCAN is typically 20 to 30% too narrow, by our tests."], "caution": "Some of these results are doubtful; see the notes after them.", "structure": {"cell": {"a": 6.514, "b": 5.634, "c": 5.309}, "sites": [["Zn", "2a", 0, 0.1676, 0], ["Zn", "4b", 0.2487, 0.3324, 0.4993], ["W", "2a", 0, 0.83, 0.5], ["N", "2a", 0, 0.1433, 0.6163], ["N", "2a", 0, 0.8292, 0.1498], ["N", "4b", 0.2366, 0.6735, 0.6159]], "relaxed_in": "r²SCAN", "starting_structure": "a calculated one from the Materials Project"}, "values": {"host_band_gap_eV": 3.84, "stable_charges": [4, 3, 2, 1, 0, -1, -2], "transition_levels": [{"charges": "+4/+3", "above_valence_band_eV": 1.18, "below_conduction_band_eV": 2.66}, {"charges": "+3/+2", "above_valence_band_eV": 1.68, "below_conduction_band_eV": 2.17}, {"charges": "+2/+1", "above_valence_band_eV": 2.28, "below_conduction_band_eV": 1.57}, {"charges": "+1/0", "above_valence_band_eV": 2.49, "below_conduction_band_eV": 1.36}, {"charges": "0/-1", "above_valence_band_eV": 2.88, "below_conduction_band_eV": 0.97}, {"charges": "-1/-2", "above_valence_band_eV": 3.28, "below_conduction_band_eV": 0.56}], "formation_energy_with_fermi_level_at_valence_band_top_eV": {"+4": -4.0, "+3": -2.82, "+2": -1.14, "+1": 1.13, "0": 3.62, "-1": 6.49, "-2": 9.77, "-3": 13.9, "-4": 18.2}, "formation_energy_with_fermi_level_in_mid_gap_eV": 2.7, "growth_for_these_energies": {"chemical_potentials_from_elements_at_0_K_eV": {"W": -0.23, "Zn": 0.0}, "in_equilibrium_with": ["elemental Zn", "solid W₂N₃ from the Materials Project"]}, "unpaired_electrons": {"+4": 0, "+3": 1, "+2": 2, "+1": 1, "0": null, "-1": 1, "-2": 0}, "capture_of_a_carrier": {"charge_before": 3, "captures": "electron", "zero_phonon_line_eV": 2.17, "relaxation_energy_eV": 0.37, "mean_phonon_energy_meV": 81, "huang_rhys_factor": null, "classical_barrier_to_nonradiative_capture_eV": null, "emission_peak_if_radiative_eV": 1.8, "emission_width_at_300_K_eV": 0.42}}, "ground_state": {"method": "r²SCAN", "program": "our DFT code", "energy_above_hull_meV_per_atom": 0, "magnetic_order": "none"}, "notes_on_the_results": {"notes": ["Charges from +4 to −4 were calculated, in a supercell of 64 atoms whose images lie 10.1 Å apart. There, at one mean-value k-point, away from Γ, VASP relaxed 40 defect structures with PBEsol, and then, with r²SCAN, the best at each charge that the defect held. A relaxation stops, often at its first step in the second functional, once it is predicted to gain under 4 meV more in the first or 8 meV in the second, and that gain is counted. One that runs out of steps may have up to 50 meV left. The size correction (after Kumagai and Oba) uses a static permittivity of 11.4 to 13.6 by axis. Of two sites it is on the one that is lowest at a charge of +4, by 0.11 eV in PBEsol. Its other charges were started only there, and on another site its levels may differ.", "Aligned by the mean electrostatic potential, HSE06's valence-band top lies 0.57 eV below r²SCAN's, and its conduction-band bottom 0.25 eV above r²SCAN's, whose gap is 3.02 eV with the supercell's settings. These values leave out spin–orbit coupling, which hardly changes the ground state's gap. Unless it is said below, a deep level stays put while those edges move, so its depth changes by that edge's shift.", "The formation energies and levels are from single points in our DFT code with r²SCAN, at the same k-point, on the structures that VASP relaxed: the perfect cell's and the defect's at charges of +4, +3, +2, +1, 0, −1, −2, −3 and −4. The elements' energies are our DFT code's too, as the chemical potentials are. The structures, the spins, the orbitals that decide which states count and the relaxation that follows a capture are VASP's. So are r²SCAN's own gap and band edges above.", "At a charge of +4, it has 4 N at 1.88 Å, where Zn had 4 N at 2.03 Å. At a charge of +3, with one unpaired electron and 72% of the atoms' spin on one W, it has 4 N at 1.93 Å, where Zn had 4 N at 2.03 Å. At a charge of +2, with two unpaired electrons and 72% of the atoms' spin on one W, it has 4 N at 1.98 Å, where Zn had 4 N at 2.03 Å. At a charge of +1, with one unpaired electron and 73% of the atoms' spin on one W, it has 4 N at 1.94 to 2.14 Å, where Zn had 4 N at 2.03 Å, and lies 0.3 Å off the site. At a charge of 0, with two unpaired electrons and 74% of the atoms' spin on one W, it has 4 N at 1.95 to 2.30 Å, where Zn had 4 N at 2.03 Å, and lies 0.4 Å off the site.", "At a charge of −4 it or the atoms near it can rearrange, but the best such structure that was found misses being stable by 0.74 eV where it comes nearest: it has 4 N at 1.95 to 2.25 Å, where Zn had 4 N at 2.03 Å, and lies 0.5 Å off the site.", "By these energies the crystal can't form from N₂ at 1000 K and 1 bar (−1.03 eV for N), so the growth that needs the least of that gas is taken, whether or not it is the best.", "Where a closed shell's last filled and first empty orbitals lay close in energy and were at least partly localised, our DFT code relaxed it in r²SCAN both without spin and as a triplet. For the charge of 0, where they lay 0.63 eV apart, the triplet was then relaxed in VASP too, and there it lies 0.10 eV lower than the closed shell, and so takes its place. So the spin at 0 is unsure in r²SCAN. No state with opposed spins and no net moment was sought.", "At a charge of +3 the defect can capture an electron from the conduction-band bottom, which frees 2.17 eV. The atoms then move, and give 0.37 eV to phonons, so the emission peaks at 1.80 eV. Of that relaxation, 0.15 eV is the correction for the cell's size, mostly for the ions' polarisation beyond it. The motion and its forces are only those within the cell. By the forces that set off that motion, the phonons' mean energy is 81 meV. That makes the band 0.41 eV wide at half its height in the cold, and 0.42 eV at 300 K. The classical barrier to capture and the Huang–Rhys factor are too sensitive to the small forces that were left on the initial structure to be given. Any error in HSE06's gap passes into these energies. Stiff modes rule the phonons' mean energy, so a Huang–Rhys factor made from it would be a lower bound. This isn't the light of a transition within W's own d or f shells, which wasn't calculated. In our tests in GaN, this method's emission peaks were 0.15 to 0.9 eV too low.", "With the Fermi level less than 1.00 eV above the valence-band top its energy is below zero, so it would form until it had pushed the Fermi level back.", "The size correction reaches 3.0 eV, so the energy at a charge of +4, +3 and −4 is less sure. The charge +1 is stable by only 0.11 eV, which is within this method's error, so it may not be stable at all. Its structure at a charge of −1 and −2 isn't described here, and may differ by bonds that are broken or made. Each charge's spin was chosen at a k-point that splits degenerate levels, and in PBEsol unless another came close there or a triplet was run as above, so a higher one may be the true one. Only the nearest neighbours are listed, so longer bonds may be left out. HSE06 often makes so wide a gap too narrow, by a few tenths of an eV or, in the widest, by over 2 eV, so levels may lie further from one edge or both than is given, and one just inside the true gap may be missed. The edges' error also passes into the formation energies of charged states, and of those with a shallow or localised carrier."]}, "run_times": {"this_property": ["Our DFT code, r²SCAN single point, 11 runs: from 11 s (16 atoms, 48 k-points) to 81 s (64 atoms, 1 k-point, spin-polarised, charged cell) on 4 vCPUs, summing to 8.8 min.", "Our DFT code, HSE06 single point with band energies (16 atoms, 54 k-points, bands at 6 k-points): 1.8 min on 16 vCPUs (AMD EPYC).", "Our DFT code, r²SCAN single point with band energies (16 atoms, 108 k-points, bands at 4 k-points): 21 s on 4 vCPUs (AMD EPYC).", "Our DFT code, r²SCAN DFPT Γ-point phonons, permittivity and Born charges with their ground state (16 atoms, 48 k-points, further k-points of its own for the field's response): 45 s on 16 vCPUs (AMD EPYC).", "pydefect, finite-size charge corrections, 47 runs: 2 to 4 s each on 4 vCPUs, summing to 2.0 min.", "Our DFT code, r²SCAN relaxation of a supercell's atoms, to compare its spins, 2 runs (64 atoms, 1 k-point): 2.8 min (2 steps) and 4.8 min (spin-polarised, 5 steps) on 4 vCPUs (Intel Xeon).", "Its runs, timed or not, include those on the perfect crystal, and any on an element, but not those behind its hull of competing phases."]}}